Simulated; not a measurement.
{"formula": "MnFe7(PO4)8", "space_group": "Pm", "property": "band gap and magnetic moments under pressure", "method": {"name": "r²SCAN+U (U = 1.7 eV on Mn and 2.5 eV on Fe), from cells of slightly less and more volume with the shape and atoms relaxed, at 0 K", "program": "dft", "known_error": "In our tests of r²SCAN on nine mostly stiff crystals without moments, the gap's dE/d ln V was on average 1.0 eV from the measured one and its dE/dP 7 meV per GPa, though a soft crystal's error per GPa can be many times that, and those tests say nothing of a magnet's slopes."}, "notes": ["The remaining notes are on the crystal's structure and ground state.", "In our tests on oxides, the gap in r²SCAN with a U missed measured ones by 0.5 eV on average, and was about as often too wide as too narrow.", "r²SCAN+U can choose the wrong magnetic order, or give one to a crystal that really has none."], "caution": "Some of these results are doubtful; see the notes after them.", "structure": {"cell": {"a": 4.804, "b": 11.655, "c": 9.825, "beta": 90.26}, "sites": [["Mn", "1a", 0.0163, 0, -0.0012], ["Fe", "1a", 0.4, 0, 0.507], ["Fe", "1b", 0.3979, 0.5, 0.5079], ["Fe", "1b", 0.9909, 0.5, 0.0088], ["Fe", "2c", 0.494, 0.2501, 0.0575], ["Fe", "2c", 0.8993, 0.2508, 0.5561], ["P", "1a", 0.5429, 0, 0.1827], ["P", "1a", 0.8509, 0, 0.6882], ["P", "1b", 0.5446, 0.5, 0.189], ["P", "1b", 0.8463, 0.5, 0.6879], ["P", "2c", 0.0434, 0.2521, 0.876], ["P", "2c", 0.3447, 0.2497, 0.3761], ["O", "1a", 0.1615, 0, 0.6646], ["O", "1a", 0.2266, 0, 0.1579], ["O", "1a", 0.5925, 0, 0.3354], ["O", "1a", 0.79, 0, 0.8405], ["O", "1b", 0.1567, 0.5, 0.6632], ["O", "1b", 0.2336, 0.5, 0.1645], ["O", "1b", 0.607, 0.5, 0.3402], ["O", "1b", 0.7848, 0.5, 0.8389], ["O", "2c", 0.1056, 0.2519, 0.725], ["O", "2c", 0.1914, 0.3537, 0.9513], ["O", "2c", 0.1939, 0.1497, 0.9492], ["O", "2c", 0.1984, 0.1476, 0.4514], ["O", "2c", 0.1987, 0.3521, 0.4509], ["O", "2c", 0.2815, 0.2502, 0.2251], ["O", "2c", 0.6855, 0.1035, 0.1118], ["O", "2c", 0.6557, 0.2494, 0.4011], ["O", "2c", 0.6916, 0.3978, 0.1145], ["O", "2c", 0.7333, 0.2514, 0.9006], ["O", "2c", 0.6986, 0.3978, 0.6131], ["O", "2c", 0.7018, 0.102, 0.6142]], "relaxed_in": "r²SCAN+U (U = 1.7 eV on Mn and 2.5 eV on Fe)", "starting_structure": "a calculated one from the Materials Project"}, "values": {"gap_slope_with_pressure_meV_per_GPa": -7.1, "gap_slope_with_log_volume_eV": 0.43, "least_direct_gap_slope_with_log_volume_eV": null, "log_moment_slope_with_log_volume": 0.05, "hydrostatic_bulk_modulus_GPa": 59.8}, "ground_state": {"method": "r²SCAN+U", "program": "dft", "energy_above_hull_meV_per_atom": 5, "band_gap_eV": 1.85, "magnetic_order": "ferrimagnetic", "kind_of_order_is_decided_in_this_method": false}, "notes_on_the_results": {"notes": ["With 2% less and more volume (steps of 0.02 in ln V), and the shape and atoms relaxed, in the same magnetic order, the pressure changes by +1.22 and −1.17 GPa, which is a bulk modulus of 59.8 GPa. Each 1% of volume changes a by 0.35%, b by 0.38% and c by 0.27%, and the angles too.", "The r²SCAN+U gap changes by −11 meV when squeezed and by +6 meV when stretched, so dE/d ln V is 0.43 eV and dE/dP is −7.1 meV per GPa. The two sides differ, so that slope is rough.", "The least direct gap is given no slope, since the cell folds the bands of a smaller one.", "The integral of the spin density's size, which is 0.78 μB per atom, changes by −0.10% when squeezed and by +0.11% when stretched, so d ln m/d ln V is 0.05. The net moment doesn't change.", "A slope of under 1 eV in the volume is within the method's error, so even its sign is unsure.", "The remaining notes are on the crystal's structure and ground state.", "The magnetic order is undecided, since the lowest states are too close to rank with confidence."]}, "run_times": {"this_property": ["r²SCAN+U relaxation in a fixed cell, 7 runs (48 atoms, 72 k-points, spin-polarised): from 2.8 min (2 steps) to 7.7 min (6 steps) on 16 vCPUs, summing to 41 min.", "r²SCAN+U single point with band energies, 3 runs (48 atoms, 72 k-points, bands at 29 k-points, spin-polarised): 1.9 to 2.2 min each on 16 vCPUs (Intel Xeon), summing to 6.3 min.", "Together these used 13 vCPU-hours."]}}